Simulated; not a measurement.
{"formula": "BiSn2Te4", "space_group": "Fdd2", "property": "band gap", "method": {"name": "HSE06, without phonons or spin–orbit coupling, but for the values that name the coupling", "program": "dft", "known_error": "In our tests HSE06 closed several narrow gaps, of up to 0.3 eV, and an optical one of 0.75 eV. A zero can also be false where the real crystal has a lower symmetry."}, "notes": ["The calculation keeps the crystal's symmetry, so it could miss a gap that needs orbitals or charges to order, or atoms to pair."], "structure": {"cell": {"a": 14.827, "b": 15.116, "c": 8.596}, "sites": [["Bi", "8a", 0, 0, 0], ["Sn", "16b", 0.012, 0.2478, 0.7816], ["Te", "16b", 0.1158, 0.3407, 0.0395], ["Te", "16b", 0.1229, 0.0854, 0.2805]], "relaxed_in": "r²SCAN+rVV10", "starting_structure": "a calculated one from the Alexandria database"}, "values": {"band_gap_eV": 0.0, "band_gap_with_spin_orbit_eV": 0.0}, "ground_state": {"method": "r²SCAN+rVV10", "program": "dft", "energy_above_hull_meV_per_atom": 76, "band_gap_eV": 0.0, "band_gap_with_spin_orbit_eV": 0.0, "magnetic_order": "none"}, "notes_on_the_results": {"notes": ["When HSE06 is made self-consistent with spin–orbit coupling, there is still no gap."]}, "run_times": {"this_property": ["HSE06 single point with band energies (14 atoms, 32 k-points, bands at 7 k-points): 50 s on 32 vCPUs (AMD EPYC).", "r²SCAN+SOC single point with band energies (14 atoms, 4×4×4 k-mesh, with a search for the band edges over many further k-points): 76 s on 16 vCPUs (AMD EPYC).", "HSE06+SOC single point with band energies (14 atoms, 32 k-points, bands at 3 k-points): 12 min on 16 vCPUs (AMD EPYC).", "r²SCAN single point (14 atoms, 3×3×3 k-mesh): 13 s on 4 vCPUs (AMD EPYC).", "r²SCAN single point (14 atoms, 6×6×6 k-mesh): 22 s on 16 vCPUs (AMD EPYC).", "r²SCAN single point with band energies (14 atoms, 96 k-points, bands at 95 k-points): 34 s on 16 vCPUs (AMD EPYC).", "Together these used 4.3 vCPU-hours."]}}